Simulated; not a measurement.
{"series": "Ions by the loss of Me from GeMe₃₋ₙIₙ, in the gas", "what_changes": "the number of Me ligands that I replaces, n", "about": "These values are gathered from the members' own records, and the series may have further members that aren't given here. A pair of members is compared in the methods that have both. The methods disagree on it if two put it in opposite orders, each by more than any stated margin, and it's otherwise too close to tell if one is within that margin. Signs are counted likewise. A percentage is null where the mean size is within the margin. Agreement between methods doesn't show that they're right.", "quantities": [{"quantity": "the threshold at 0 K of dissociative attachment, with the electron on what is lost, in eV", "methods_and_checks": ["A threshold is the least energy that an electron has to bring for the parts at rest, with no barrier or resonance calculated, and a negative one means that the step gives out energy. Single points in PySCF, in a triple-zeta basis with diffuse functions (quadruple zeta for CCSD(T)), on ωB97X-D3(BJ) structures, with a shared spin–orbit shift and, unless the value is vertical, zero-point energy. A member may never have been made. Each ion has the lowest form that any start reached. Other isomers weren't searched for, and may lie lower. Thresholds of attachment aren't checked against measurements."], "members": [{"member": "e⁻ + GeMe3 → GeMe2 + CH3⁻", "note": "GeMe2 keeps 1 imaginary mode, of up to 65i cm⁻¹, which pushing the atoms that way didn't remove.", "ωB97M-V": 1.95, "PBE0-D3(BJ)": 2.2, "r²SCAN-D4": 2.19, "B2GP-PLYP-D3(BJ)": 2.1, "CCSD(T)": 2.0}, {"member": "e⁻ + GeMe2I → GeMeI + CH3⁻", "ωB97M-V": 1.67, "PBE0-D3(BJ)": 1.87, "r²SCAN-D4": 1.86, "B2GP-PLYP-D3(BJ)": 1.78, "CCSD(T)": 1.69}, {"member": "e⁻ + GeMeI2 → GeI2 + CH3⁻", "ωB97M-V": 1.37, "PBE0-D3(BJ)": 1.54, "r²SCAN-D4": 1.51, "B2GP-PLYP-D3(BJ)": 1.44, "CCSD(T)": 1.37}], "agreement": {"margin": 0.05, "all methods": {"on_each_member's_sign": {"agree": 3, "disagree": 0}, "on_each_pair's_order": {"agree": 3, "disagree": 0}}, "PBE0-D3(BJ) against ωB97M-V": {"on_each_member's_sign": {"agree": 3, "disagree": 0}, "on_each_pair's_order": {"agree": 3, "disagree": 0}, "mean_difference": 0.207, "mean_absolute_difference_as_percent_of_the_mean_size": 12.4, "mean_absolute_difference_in_changes_between_members_as_percent_of_their_mean_size": 13.8}, "r²SCAN-D4 against ωB97M-V": {"on_each_member's_sign": {"agree": 3, "disagree": 0}, "on_each_pair's_order": {"agree": 3, "disagree": 0}, "mean_difference": 0.19, "mean_absolute_difference_as_percent_of_the_mean_size": 11.4, "mean_absolute_difference_in_changes_between_members_as_percent_of_their_mean_size": 17.2}, "B2GP-PLYP-D3(BJ) against ωB97M-V": {"on_each_member's_sign": {"agree": 3, "disagree": 0}, "on_each_pair's_order": {"agree": 3, "disagree": 0}, "mean_difference": 0.11, "mean_absolute_difference_as_percent_of_the_mean_size": 6.6, "mean_absolute_difference_in_changes_between_members_as_percent_of_their_mean_size": 13.8}, "CCSD(T) against ωB97M-V": {"on_each_member's_sign": {"agree": 3, "disagree": 0}, "on_each_pair's_order": {"agree": 3, "disagree": 0}, "mean_difference": 0.0233, "mean_absolute_difference_as_percent_of_the_mean_size": 1.4, "mean_absolute_difference_in_changes_between_members_as_percent_of_their_mean_size": 8.6}}}, {"quantity": "the threshold at 0 K of dissociative ionisation, in eV", "methods_and_checks": ["A threshold is the least energy that an electron has to bring for the parts at rest, with no barrier or resonance calculated, and a negative one means that the step gives out energy. Single points in PySCF, in a triple-zeta basis with diffuse functions (quadruple zeta for CCSD(T)), on ωB97X-D3(BJ) structures, with a shared spin–orbit shift and, unless the value is vertical, zero-point energy. A member may never have been made. Each ion has the lowest form that any start reached. Other isomers weren't searched for, and may lie lower. The check that follows covers only the members that are marked as within it. On 16 measured thresholds of dissociative ionisation (of halomethanes, three hydrides and three carbonyls), ωB97M-V is off by a mean of 0.25 eV (2.1%), which passes the limit of 3% that was set beforehand, as do its trends."], "members": [{"member": "e⁻ + GeMe3 → GeMe2⁺ + CH3 + 2 e⁻", "ωB97M-V": 9.85, "PBE0-D3(BJ)": 9.86, "r²SCAN-D4": 9.78, "B2GP-PLYP-D3(BJ)": 9.85, "CCSD(T)": 10.01}, {"member": "e⁻ + GeMe2I → GeMeI⁺ + CH3 + 2 e⁻", "ωB97M-V": 10.17, "PBE0-D3(BJ)": 10.12, "r²SCAN-D4": 10.0, "B2GP-PLYP-D3(BJ)": 10.1, "CCSD(T)": 10.21}, {"member": "e⁻ + GeMeI2 → GeI2⁺ (rearranged) + CH3 + 2 e⁻", "note": "GeI2⁺ has 1 new I–I contact at a bonding distance (3.13 Å). So this value isn't comparable with an intact ion's.", "ωB97M-V": 10.33, "PBE0-D3(BJ)": 10.28, "r²SCAN-D4": 10.21, "B2GP-PLYP-D3(BJ)": 10.24, "CCSD(T)": 10.35}], "agreement": {"margin": 0.05, "all methods": {"on_each_member's_sign": {"agree": 3, "disagree": 0}, "on_each_pair's_order": {"agree": 3, "disagree": 0}}, "PBE0-D3(BJ) against ωB97M-V": {"on_each_member's_sign": {"agree": 3, "disagree": 0}, "on_each_pair's_order": {"agree": 3, "disagree": 0}, "mean_difference": -0.03, "mean_absolute_difference_as_percent_of_the_mean_size": 0.4, "mean_absolute_difference_in_changes_between_members_as_percent_of_their_mean_size": 12.5}, "r²SCAN-D4 against ωB97M-V": {"on_each_member's_sign": {"agree": 3, "disagree": 0}, "on_each_pair's_order": {"agree": 3, "disagree": 0}, "mean_difference": -0.12, "mean_absolute_difference_as_percent_of_the_mean_size": 1.2, "mean_absolute_difference_in_changes_between_members_as_percent_of_their_mean_size": 20.8}, "B2GP-PLYP-D3(BJ) against ωB97M-V": {"on_each_member's_sign": {"agree": 3, "disagree": 0}, "on_each_pair's_order": {"agree": 3, "disagree": 0}, "mean_difference": -0.0533, "mean_absolute_difference_as_percent_of_the_mean_size": 0.5, "mean_absolute_difference_in_changes_between_members_as_percent_of_their_mean_size": 18.7}, "CCSD(T) against ωB97M-V": {"on_each_member's_sign": {"agree": 3, "disagree": 0}, "on_each_pair's_order": {"agree": 3, "disagree": 0}, "mean_difference": 0.0733, "mean_absolute_difference_as_percent_of_the_mean_size": 0.7, "mean_absolute_difference_in_changes_between_members_as_percent_of_their_mean_size": 29.2}}}, {"quantity": "the threshold at 0 K of dissociative attachment, with the electron on what remains, in eV", "methods_and_checks": ["A threshold is the least energy that an electron has to bring for the parts at rest, with no barrier or resonance calculated, and a negative one means that the step gives out energy. Single points in PySCF, in a triple-zeta basis with diffuse functions (quadruple zeta for CCSD(T)), on ωB97X-D3(BJ) structures, with a shared spin–orbit shift and, unless the value is vertical, zero-point energy. A member may never have been made. Each ion has the lowest form that any start reached. Other isomers weren't searched for, and may lie lower. Thresholds of attachment aren't checked against measurements."], "members": [{"member": "e⁻ + GeMe3 → GeMe2⁻ + CH3", "ωB97M-V": 1.54, "PBE0-D3(BJ)": 1.55, "r²SCAN-D4": 1.37, "B2GP-PLYP-D3(BJ)": 1.55, "CCSD(T)": 1.52}, {"member": "e⁻ + GeMe2I → GeMeI⁻ + CH3", "ωB97M-V": 0.45, "PBE0-D3(BJ)": 0.49, "r²SCAN-D4": 0.34, "B2GP-PLYP-D3(BJ)": 0.49, "CCSD(T)": 0.44}, {"member": "e⁻ + GeMeI2 → GeI2⁻ + CH3", "ωB97M-V": -0.48, "PBE0-D3(BJ)": -0.43, "r²SCAN-D4": -0.56, "B2GP-PLYP-D3(BJ)": -0.43, "CCSD(T)": -0.48}], "agreement": {"margin": 0.05, "all methods": {"on_each_member's_sign": {"agree": 3, "disagree": 0}, "on_each_pair's_order": {"agree": 3, "disagree": 0}}, "PBE0-D3(BJ) against ωB97M-V": {"on_each_member's_sign": {"agree": 3, "disagree": 0}, "on_each_pair's_order": {"agree": 3, "disagree": 0}, "mean_difference": 0.0333, "mean_absolute_difference_as_percent_of_the_mean_size": 4.0, "mean_absolute_difference_in_changes_between_members_as_percent_of_their_mean_size": 2.0}, "r²SCAN-D4 against ωB97M-V": {"on_each_member's_sign": {"agree": 3, "disagree": 0}, "on_each_pair's_order": {"agree": 3, "disagree": 0}, "mean_difference": -0.12, "mean_absolute_difference_as_percent_of_the_mean_size": 14.6, "mean_absolute_difference_in_changes_between_members_as_percent_of_their_mean_size": 4.5}, "B2GP-PLYP-D3(BJ) against ωB97M-V": {"on_each_member's_sign": {"agree": 3, "disagree": 0}, "on_each_pair's_order": {"agree": 3, "disagree": 0}, "mean_difference": 0.0333, "mean_absolute_difference_as_percent_of_the_mean_size": 4.0, "mean_absolute_difference_in_changes_between_members_as_percent_of_their_mean_size": 2.0}, "CCSD(T) against ωB97M-V": {"on_each_member's_sign": {"agree": 3, "disagree": 0}, "on_each_pair's_order": {"agree": 3, "disagree": 0}, "mean_difference": -0.01, "mean_absolute_difference_as_percent_of_the_mean_size": 1.2, "mean_absolute_difference_in_changes_between_members_as_percent_of_their_mean_size": 1.0}}}]}